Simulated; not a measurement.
{"formula": "Rb2NiSnBr6", "space_group": "Fm-3m", "property": "effective masses", "method": {"name": "r²SCAN+U+rVV10 without spin–orbit coupling or phonons, as the bare bands' conductivity masses, averaged over each edge's carriers at 300 K", "program": "The DFT code and BoltzTraP2 26.3.1", "known_error": "We have no test on magnets, whose masses depend strongly on the functional and the U."}, "notes": ["The distance to the next band is the least at one k-point, among the states within 0.1 eV of the edge.", "Spin–orbit coupling on its heavy atoms can change the masses markedly.", "The moments are held in their order, which a real crystal may have lost at 300 K. Another order, even of nearly the same energy, can halve or double a heavy mass.", "These masses can depend strongly on the U, and with the same U two codes differed by a quarter in one of our tests. Real carriers in such a crystal may hop as small polarons, which are left out.", "The remaining notes are on the crystal's structure and ground state.", "In our tests on five chlorides and bromides, the gap in r²SCAN with a U was up to 1.5 eV too narrow.", "r²SCAN+U+rVV10 can choose the wrong magnetic order, or give one to a crystal that really has none."], "values": {"electron_mass_mₑ": 1.6, "electron_density_of_states_mass_mₑ": 5.1, "effective_density_of_conduction_states_at_300_K_per_cm3": 2.9e+20, "distance_to_the_next_conduction_band_of_its_spin_eV": 0.0, "hole_mass_mₑ": 0.5, "hole_density_of_states_mass_mₑ": 1.1, "effective_density_of_valence_states_at_300_K_per_cm3": 2.8e+19, "distance_to_the_next_valence_band_of_its_spin_eV": 0.55}, "structure": {"cell": {"a": 10.849}, "sites": [["Rb", "8c", 0.25, 0.25, 0.25], ["Ni", "4a", 0, 0, 0], ["Sn", "4b", 0.5, 0.5, 0.5], ["Br", "24e", 0.2353, 0, 0]], "relaxed_in": "r²SCAN+U+rVV10 (U = 2.4 eV on Ni)", "starting_structure": "a calculated one from the Open Quantum Materials Database"}, "ground_state": {"method": "r²SCAN+U+rVV10", "program": "dft", "energy_above_hull_meV_per_atom": 49, "magnetic_order": "antiferromagnetic"}, "notes_on_the_results": {"notes": ["The magnetic cell is twice as large as the crystal's primitive cell. That folds the bands, so the next band can be the same one, brought from another wavevector."]}, "run_times": {"this_property": ["r²SCAN+U+rVV10 single point with band energies, 7 runs (20 atoms, 64 k-points, spin-polarised): from 17 s (bands at 1 k-point) to 5.4 min (bands at 320 k-points) on 16 vCPUs (Intel Xeon), summing to 16 min.", "BoltzTraP2, band interpolation and Boltzmann transport (20 atoms, 8 bands, 544 irreducible k-points): 9 s on 4 vCPUs (Intel Xeon).", "Together these used 4.4 vCPU-hours."]}}